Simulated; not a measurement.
{"material": "amorphous SiO₂/largely crystalline HfO₂ with an oxide layer of Ac", "family": "dipole layers between amorphous silica and largely crystalline hafnia", "design": {"dopant": "Ac", "codopant": null, "share": 50}, "added_cations_1e14_per_cm2": {"Ac": 7.26}, "method": "Learned potentials made this structure. NEP89 quenched the two films, and PET-MAD relaxed them, and then, with every mass set to 25 u, melted the middle of the stack at 5000 K, held it at 3200 K for 4.5 ps, cooled it to 1400 K in 9 ps and then to 100 K, and relaxed it. r²SCAN at 500 eV (PAW, Γ point, dipole correction) then relaxed it for up to 12 steps, towards 0.12 eV/Å. Atoms tagged 0 stayed where the potentials put them, and those tagged 2 moved as one body. The undoped stacks' and crystalline oxides' values were calculated beforehand in the DFT code, with the same PAW files. A threshold shift is the vacuum step of a blank, which is the same stack with a layer of HfO₂, less this stack's.", "check_against_measurements": "This method missed its check: for six elements, differences between mean shifts were 0.32 V off, where 0.25 was allowed and predicting no change gives 0.44. That supports a large change's direction, and not its size. The other quantities are unchecked. No measured shift was compared for Ac.", "limits": "There is no silicon channel, gate metal or fixed charge, and the layer was put at the interface by hand. The potentials have no explicit long-range electrostatics. PET-MAD's energies favour large dipoles more than r²SCAN's do, so it probably exaggerates differences between layers. The slab's free faces can set its gap. The melt's height is fixed by an assumed volume for each oxide, which the added thickness mostly repeats.", "note": "This is one small glass. Its step scatters from glass to glass by 0.6 to 1.2 V, depending on the layer, so only the mean of many is a prediction. A state's shares are as the DFT code divides it among the atoms, and another division would give other shares.", "zero_of_the_shifts": "The blank only adds HfO₂ to HfO₂, which should shift nothing, yet its vacuum step lies 0.26 ± 0.05 V from that of the stack with no layer, for an unknown cause. So the zero of these shifts is unsure by about that much, and those from the blank were mostly more negative than the measured ones.", "threshold_shift_of_all_cells_V": {"mean": -0.705, "standard_error": 0.076, "cells": 128, "mean_from_the_stack_with_no_layer": -0.44}, "r2SCAN": {"vacuum_step_hafnia_less_silica_eV": -1.276, "slab_gap_eV": 3.78, "highest_filled_state_shares": {"O": 0.95, "Si": 0.01, "Hf": 0.01, "Ac": 0.04}, "lowest_empty_state_shares": {"O": 0.39, "Si": 0.0, "Hf": 0.61, "Ac": 0.0}, "threshold_shift_V": -0.553, "largest_force_left_eV_per_angstrom": 0.242, "dopants": {"Ac": {"effective_coordination_number": 6.28, "oxygen_bond_angstrom": 2.557, "share_of_its_oxygens_on_Si": 0.5, "share_of_its_oxygens_on_Hf": 0.56}}, "Si_O_Si_bridges": 40, "oxygens_on_one_Si": 16, "O_O_bonds": 0}, "structure_from_the_learned_potentials": {"cell_angstrom": [10.5, 10.5, 30.0], "elements": "O O Si O O Si O O O O Si Si O Si O O Si Si Si O Si O O O Si Si O O O O Si Si O O O O Si O O O O O Si O Si Si O Si O O O O Si O O O O O O O O Si O Si Si Si O O Si O O O O O Hf O O O O O O Hf Hf Hf Hf O Hf Hf O O O O O O O Hf O Hf O O O O O O Hf O Hf Hf O O Hf O Hf O O O O O Hf Hf Hf O O Hf O O O Hf O O O Hf Hf O O Hf O O O O Hf Hf O O Ac O Ac Ac O O O Ac O O O O O Ac O O Ac Ac Ac O", "tags": "10011100110111100111001010010100011010000001010000110001011001111111010121122121211112211111222221211221122211222122111111112222111221221211222211111111111111111111", "positions_angstrom": [[7.64, 5.534, 11.144], [4.109, 6.675, 7.457], [1.584, 4.051, 7.98], [8.243, 0.119, 12.534], [8.221, 3.701, 9.528], [1.228, 4.526, 11.151], [2.352, 7.379, 5.704], [8.678, 5.124, 7.597], [4.261, 1.677, 10.202], [9.674, 1.004, 10.53], [1.629, 8.667, 6.424], [8.801, 4.953, 12.21], [2.411, 5.432, 11.986], [2.016, 8.683, 9.604], [6.873, 7.841, 13.244], [1.655, 8.47, 8.051], [7.398, 9.168, 8.513], [1.65, 4.248, 16.332], [4.76, 3.812, 16.321], [0.895, 5.342, 17.278], [3.836, 0.393, 6.282], [2.869, 3.189, 7.512], [5.019, 9.739, 13.663], [0.127, 3.354, 7.816], [5.354, 8.132, 13.667], [7.943, 5.652, 6.233], [7.91, 9.407, 5.413], [0.69, 9.366, 10.279], [6.96, 10.434, 7.593], [2.456, 7.375, 10.431], [5.672, 6.67, 7.877], [6.789, 10.482, 5.972], [5.194, 10.15, 5.732], [1.733, 1.192, 9.568], [5.104, 2.004, 12.571], [5.534, 3.272, 6.638], [8.178, 0.425, 10.941], [0.074, 8.82, 5.936], [6.182, 8.06, 8.572], [6.534, 6.389, 6.546], [7.602, 4.289, 5.361], [2.514, 9.981, 6.03], [3.943, 3.288, 6.283], [3.275, 9.691, 9.864], [9.007, 8.393, 6.139], [2.614, 7.065, 12.028], [3.984, 0.674, 7.888], [2.973, 6.073, 6.451], [8.116, 2.613, 7.264], [3.692, 1.853, 5.528], [1.256, 0.533, 12.189], [1.392, 3.168, 11.98], [9.042, 3.619, 8.112], [3.614, 4.779, 5.629], [7.008, 1.477, 5.328], [8.591, 3.429, 12.694], [8.846, 6.849, 5.586], [1.07, 4.04, 14.85], [10.255, 5.169, 11.389], [8.65, 8.45, 7.737], [5.913, 5.393, 8.845], [3.303, 0.736, 9.344], [6.905, 1.371, 10.656], [0.727, 0.47, 10.671], [5.551, 2.162, 11.033], [6.92, 4.647, 9.974], [1.654, 4.397, 9.594], [4.057, 7.484, 12.717], [7.038, 2.917, 6.098], [7.884, 9.6, 10.006], [1.665, 5.462, 7.202], [5.807, 3.718, 10.709], [0.473, 5.987, 24.666], [9.012, 1.593, 15.756], [2.639, 4.472, 20.541], [8.113, 7.728, 22.657], [5.393, 0.733, 22.852], [3.484, 0.833, 18.778], [8.158, 2.476, 24.611], [3.796, 4.362, 18.94], [0.468, 2.487, 24.671], [9.3, 10.12, 16.153], [8.171, 7.719, 20.494], [3.193, 7.734, 20.52], [5.483, 5.853, 18.937], [0.466, 9.49, 24.672], [6.866, 4.228, 24.239], [7.959, 4.375, 20.539], [4.047, 9.542, 21.054], [1.555, 2.818, 17.141], [8.859, 0.249, 18.673], [8.907, 4.641, 18.765], [8.114, 4.226, 22.653], [8.158, 9.473, 24.617], [5.393, 4.233, 22.849], [1.615, 7.738, 24.243], [0.143, 0.735, 22.855], [7.795, 0.499, 20.434], [2.863, 7.744, 22.656], [6.859, 6.196, 20.435], [10.459, 10.138, 14.522], [8.113, 0.725, 22.659], [5.393, 7.736, 22.851], [8.964, 8.198, 15.485], [4.833, 2.51, 19.138], [0.141, 7.738, 22.856], [4.278, 2.484, 23.138], [6.864, 7.728, 24.242], [0.807, 0.981, 19.959], [3.534, 9.905, 16.3], [1.613, 0.738, 24.246], [8.163, 5.972, 24.612], [9.529, 2.482, 23.14], [8.696, 2.438, 20.708], [5.717, 2.481, 24.666], [2.909, 9.489, 24.616], [1.713, 6.339, 20.201], [6.255, 1.148, 19.374], [0.09, 5.795, 19.099], [0.058, 9.676, 19.241], [2.582, 0.989, 16.875], [5.224, 7.492, 15.16], [5.413, 3.415, 14.906], [2.648, 0.512, 20.569], [2.864, 4.236, 22.653], [2.914, 5.988, 24.607], [2.911, 2.491, 24.614], [9.531, 5.982, 23.14], [9.37, 9.518, 20.996], [6.226, 3.872, 19.699], [9.39, 5.936, 20.996], [9.527, 9.485, 23.143], [6.862, 0.728, 24.243], [2.54, 1.536, 14.875], [5.72, 5.982, 24.663], [4.281, 5.985, 23.134], [9.714, 7.747, 19.025], [0.143, 4.233, 22.855], [0.656, 10.459, 17.339], [6.9, 9.178, 20.135], [1.618, 4.235, 24.241], [4.276, 9.485, 23.141], [5.716, 9.481, 24.669], [2.864, 0.742, 22.659], [7.323, 6.432, 15.589], [1.458, 7.806, 12.872], [3.312, 3.46, 13.493], [9.369, 8.283, 13.098], [3.28, 4.49, 16.005], [1.837, 9.13, 19.918], [4.477, 2.371, 17.085], [6.577, 1.054, 14.302], [7.199, 10.14, 16.141], [3.676, 2.459, 20.874], [4.23, 7.463, 18.857], [8.847, 5.94, 13.49], [5.725, 4.816, 17.116], [9.971, 2.469, 18.332], [6.69, 7.145, 17.88], [4.14, 5.936, 21.028], [2.545, 9.78, 13.925], [5.564, 9.303, 17.739], [10.337, 2.144, 13.725], [0.867, 3.977, 19.8]]}, "structure_after_r2SCAN": {"cell_angstrom": [10.5, 10.5, 30.0], "elements": "O O Si O O Si O O O O Si Si O Si O O Si Si Si O Si O O O Si Si O O O O Si Si O O O O Si O O O O O Si O Si Si O Si O O O O Si O O O O O O O O Si O Si Si Si O O Si O O O O O Hf O O O O O O Hf Hf Hf Hf O Hf Hf O O O O O O O Hf O Hf O O O O O O Hf O Hf Hf O O Hf O Hf O O O O O Hf Hf Hf O O Hf O O O Hf O O O Hf Hf O O Hf O O O O Hf Hf O O Ac O Ac Ac O O O Ac O O O O O Ac O O Ac Ac Ac O", "tags": "10011100110111100111001010010100011010000001010000110001011001111111010121122121211112211111222221211221122211222122111111112222111221221211222211111111111111111111", "positions_angstrom": [[7.614, 5.553, 11.091], [4.109, 6.675, 7.457], [1.584, 4.051, 7.98], [8.222, 0.241, 12.422], [8.187, 3.685, 9.507], [1.189, 4.542, 11.086], [2.352, 7.379, 5.704], [8.678, 5.124, 7.597], [4.085, 1.812, 10.128], [9.533, 1.053, 10.271], [1.629, 8.667, 6.424], [8.788, 4.942, 12.118], [2.363, 5.454, 11.91], [1.962, 8.712, 9.601], [6.862, 7.662, 13.163], [1.655, 8.47, 8.051], [7.398, 9.168, 8.513], [1.665, 4.16, 16.14], [4.854, 3.949, 16.056], [0.885, 5.253, 17.049], [3.836, 0.393, 6.282], [2.869, 3.189, 7.512], [5.149, 9.74, 13.492], [0.127, 3.354, 7.816], [5.414, 8.143, 13.615], [7.943, 5.652, 6.233], [7.91, 9.407, 5.413], [0.558, 9.351, 10.146], [6.96, 10.434, 7.593], [2.468, 7.411, 10.387], [5.672, 6.67, 7.877], [6.789, 10.482, 5.972], [5.194, 10.15, 5.732], [1.596, 1.178, 9.343], [4.982, 1.926, 12.479], [5.534, 3.272, 6.638], [8.079, 0.479, 10.837], [0.074, 8.82, 5.936], [6.182, 8.06, 8.572], [6.534, 6.389, 6.546], [7.602, 4.289, 5.361], [2.514, 9.981, 6.03], [3.943, 3.288, 6.283], [3.171, 9.778, 9.914], [9.007, 8.393, 6.139], [2.618, 7.069, 11.985], [3.984, 0.674, 7.888], [2.973, 6.073, 6.451], [8.116, 2.613, 7.264], [3.692, 1.853, 5.528], [1.087, 0.553, 11.949], [1.357, 3.169, 11.861], [9.042, 3.619, 8.112], [3.614, 4.779, 5.629], [7.008, 1.477, 5.328], [8.53, 3.424, 12.572], [8.846, 6.849, 5.586], [1.079, 4.011, 14.657], [10.213, 5.182, 11.242], [8.65, 8.45, 7.737], [5.913, 5.393, 8.845], [3.196, 0.79, 9.288], [6.748, 1.328, 10.494], [0.564, 0.484, 10.448], [5.437, 2.154, 10.955], [6.89, 4.63, 9.969], [1.686, 4.43, 9.556], [4.059, 7.472, 12.686], [7.038, 2.917, 6.098], [7.847, 9.572, 10.009], [1.665, 5.462, 7.202], [5.767, 3.715, 10.707], [0.269, 5.822, 24.28], [8.919, 1.614, 15.634], [2.497, 4.296, 20.156], [7.909, 7.564, 22.271], [5.189, 0.568, 22.466], [3.345, 0.791, 18.307], [7.954, 2.312, 24.225], [3.697, 4.216, 18.592], [0.264, 2.322, 24.285], [9.131, 10.042, 15.955], [7.848, 7.512, 19.879], [3.028, 7.602, 20.117], [5.349, 5.721, 18.807], [0.262, 9.325, 24.286], [6.662, 4.063, 23.852], [7.857, 4.207, 20.176], [3.865, 9.397, 20.687], [1.57, 2.721, 16.94], [8.71, 0.043, 18.317], [8.788, 4.506, 18.388], [7.909, 4.061, 22.267], [7.954, 9.309, 24.231], [5.188, 4.068, 22.462], [1.411, 7.574, 23.857], [-0.061, 0.57, 22.469], [7.639, 0.315, 20.088], [2.659, 7.579, 22.27], [6.67, 5.935, 20.355], [10.322, 10.125, 14.343], [7.909, 0.56, 22.273], [5.188, 7.571, 22.464], [8.911, 8.126, 15.358], [4.756, 2.366, 18.719], [-0.063, 7.573, 22.47], [4.073, 2.319, 22.752], [6.66, 7.564, 23.856], [0.681, 0.798, 19.692], [3.334, 9.791, 15.922], [1.409, 0.573, 23.86], [7.958, 5.808, 24.226], [9.325, 2.318, 22.754], [8.59, 2.278, 20.396], [5.512, 2.316, 24.28], [2.705, 9.324, 24.23], [1.578, 6.188, 19.886], [6.11, 0.979, 19.034], [-0.046, 5.684, 18.789], [-0.095, 9.492, 18.969], [2.239, 0.755, 16.533], [5.288, 7.614, 15.162], [5.527, 3.807, 14.6], [2.551, 0.394, 20.141], [2.66, 4.071, 22.266], [2.71, 5.823, 24.221], [2.707, 2.326, 24.228], [9.327, 5.817, 22.754], [9.208, 9.335, 20.622], [6.143, 3.711, 19.308], [9.22, 5.809, 20.606], [9.323, 9.32, 22.757], [6.658, 0.563, 23.857], [2.35, 1.492, 14.627], [5.516, 5.817, 24.276], [4.077, 5.82, 22.748], [9.635, 7.596, 18.627], [-0.061, 4.068, 22.468], [0.48, 10.358, 17.079], [6.679, 9.086, 20.006], [1.414, 4.071, 23.855], [4.072, 9.32, 22.755], [5.512, 9.316, 24.283], [2.66, 0.577, 22.273], [7.377, 6.311, 15.333], [1.46, 7.839, 12.78], [3.279, 3.549, 13.351], [9.387, 8.319, 12.918], [3.288, 4.442, 15.82], [1.779, 8.998, 19.373], [4.851, 2.434, 16.685], [6.615, 1.317, 14.243], [7.078, 10.132, 15.864], [3.547, 2.297, 20.501], [4.131, 7.322, 18.513], [8.913, 5.921, 13.39], [5.691, 5.024, 16.903], [9.855, 2.322, 18.008], [6.835, 7.128, 18.107], [3.992, 5.785, 20.651], [2.708, 9.894, 13.472], [5.364, 9.178, 17.303], [10.318, 2.063, 13.57], [0.713, 3.84, 19.507]]}, "run_times": ["melt and quench of 2 cells with the learned potential PET-MAD, 64 runs (164 atoms): 2,915 to 5,634 s each on 4 vCPUs (AMD EPYC, Intel Xeon).", "r²SCAN relaxation, 128 runs (164 atoms): 361 to 2,056 s each on 16 vCPUs (AMD EPYC, Intel Xeon).", "HSE06 single point, 4 runs (164 atoms): 862 to 1,192 s each on 16 vCPUs (AMD EPYC)."]}